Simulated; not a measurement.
{"step": "SiCl3OH* → SiCl2OH* + Cl*", "face": "CsCl-type RuSi(110)", "about": "Part of a network of reactions for the thermal atomic layer deposition of RuSi on itself. The slab was cut from the crystal at rev-vdW-DF2's lattice (a = 2.931 Å), and is 6.3 Å thick, with its lowest 50% of atoms held and Ru and Si outermost. In rev-vdW-DF2 it had the lowest surface energy of 8 endings of 5 low-index faces that aren't polar, each in its smallest cell, at chemical potentials midway between those of the film's equilibria with its two neighbouring solids. In rev-vdW-DF2's tests of this slab with Cl, CO and an adatom, a finer k-mesh than the energies' moved an energy of adsorption by up to 0.03 eV (1.5%), a wider cell (where the site was the same) by 0.02 eV (1.1%), and more held layers by 0.04 eV (2.2%), where the percentages are of those energies' mean size. The film is taken to be this form of the crystal, though it may grow in another, or be amorphous.", "method": "Plane-wave PAW DFT in our DFT code. rev-vdW-DF2 made the structures and vibrations, from starts that learned potentials proposed, and r²SCAN+rVV10, optB88-vdW and RPBE are single points on those structures. optB88-vdW is close kin to rev-vdW-DF2, so their agreement shows little, and RPBE has no dispersion, so it binds large fragments too weakly. A star marks what is adsorbed. Each fragment is alone in its cell on a clean face, where a film that grows is crowded and rough. Energies are electronic, with no zero-point energy unless they say so. The slab is Ru32Si32, with its lowest 32 atoms held, in a cell of 0.97 nm² by 25 Å, with a dipole correction. Its k-mesh is 2×2 shifted for structures and 3×3 for energies, which are extrapolated from a Gaussian smearing of 0.2 eV. Each energy had a search for lower electronic states. rev-vdW-DF2's also tested for a magnet, and the other methods have spin only where it found one. Wavenumbers are with the slab held still, so by the reduced mass the stretch of a bond to one of its atoms is too low, by up to about half where that atom is much the lighter. Reactants and products are each at their lowest found, and apart, from runs that aren't among those timed here. For a metal complex that any cycle doses, a whole silane, H2, O2, O3 and N2O, that is only among the forms in which it lands from the gas. Free molecules and solids were relaxed in rev-vdW-DF2 too, in cells and meshes of their own, and each method has one cutoff for them and the slab. Atoms count as bonded within 1.22 times the sum of their covalent radii plus 0.1 Å, and hollows of different stacking aren't told apart.", "search": "The learned potential PET-MAD began 18 scans and 40 guesses with the bonds half made, and refined the lowest, which it also tried at 24 other places. Another learned potential climbed from 32 copies of the lowest tops. DFT tried 3 of the lowest paths, and a lower one may exist. Moves between sites and conformers are taken to be faster than the step. One calculator jumped between all these structures, which is the likely cause of any warning on its trajectory's energy.", "known_errors": ["Against 15 barriers of small molecules on Ru, Rh, Ir and NiAl, derived from measurements (three are those of functionals that match molecular beams, one of them RPBE), the mean absolute error was 0.41 eV (46% of the mean size) in rev-vdW-DF2, 0.50 (55%) in r²SCAN+rVV10, 0.35 (39%) in optB88-vdW and 0.16 (18%) in RPBE. On average rev-vdW-DF2 put the 7 from the gas 0.56 eV (77%) too low, the 5 splittings on the surface 0.29 eV (31%) too low and the 3 recombinations 0.28 eV (22%) too high. In rev-vdW-DF2, 29 differences between them of over 0.2 eV (0.87 on average) were 58% off, and 86% had the right sign. So rev-vdW-DF2 missed our pass mark (0.2 eV and 25%, with differences under 50% off and 85% right in sign). RPBE met it. Trends between faces are barely tested. No measured case had a halogen, a precursor or a large ligand, or was on Mo or a silicide.", "A random 162 steps were searched again on PET-MAD alone, about three times as hard and from another seed. In rev-vdW-DF2 its top was over 0.1 eV lower (about 14% of a typical barrier) in 24, and that much higher in 11. Only 10 of the lower ones were converged saddles that lead to the products, and those were at most 0.5 eV lower.", "As a test of the program alone, VASP made r²SCAN+rVV10 single points on the same structures for 1099 steps of smaller fragments without spin. Its barriers differed from our DFT code's by a mean 0.004 eV (0.6% of their mean size), and by at most 0.03."], "outcome": "The top is a saddle that was converged on DFT's forces, with a negative curvature along its mode. DFT relaxations from its two sides gave the structures before and after it. Those could stop at 0.05 eV/Å, so either may be a shelf and no true minimum.", "top_above_the_reactants_eV": {"rev-vdW-DF2": 0.75, "r²SCAN+rVV10": 0.85, "optB88-vdW": 0.78, "RPBE": 0.91, "range": "0.16 eV, 19% of their mean size (0.10 eV without RPBE)"}, "top_above_the_free_molecule_eV": {"rev-vdW-DF2": 0.18, "r²SCAN+rVV10": 0.13, "optB88-vdW": 0.18, "RPBE": 1.37, "range": "1.24 eV, 267% of their mean size (0.05 eV without RPBE)", "signs": "agree"}, "reaction_energy_eV": {"rev-vdW-DF2": -0.84, "r²SCAN+rVV10": -0.73, "optB88-vdW": -0.78, "RPBE": -0.64, "range": "0.20 eV, 27% of their mean size (0.11 eV without RPBE)", "signs": "agree"}, "rates": {"about": "By transition-state theory, at kT/h over the highest in free energy of the top and the two sides, with no tunnelling, diffusion or count of equivalent paths. Where two fragments meet, a constant is per site, and is to be multiplied by both coverages. The adsorbate's atoms vibrate harmonically on a rigid slab, with imaginary modes and those under 50 cm⁻¹ raised to that, which understates the entropy of what is loosely bound.", "°C": [200, 300, 400], "forward": {"rev-vdW-DF2_zero_point_change_to_the_top_eV": 0.01, "rev-vdW-DF2_prefactor_over_the_top_at_300_°C_per_s": "8.5e+11", "log10_rate_constant_per_s": {"rev-vdW-DF2": [3.9, 5.3, 6.3], "r²SCAN+rVV10": [2.8, 4.4, 5.5], "optB88-vdW": [3.5, 5.0, 6.0], "RPBE": [2.2, 3.9, 5.1], "range": [1.7, 1.4, 1.2], "range_without_RPBE": [1.1, 0.9, 0.8]}}, "backward": {"rev-vdW-DF2_zero_point_change_to_the_top_eV": 0.02, "rev-vdW-DF2_prefactor_over_the_top_at_300_°C_per_s": "5.8e+11", "log10_rate_constant_per_s": {"rev-vdW-DF2": [-5.3, -2.4, -0.3], "r²SCAN+rVV10": [-5.2, -2.3, -0.2], "optB88-vdW": [-5.1, -2.2, -0.1], "RPBE": [-4.9, -2.0, 0.0], "range": [0.4, 0.4, 0.3], "range_without_RPBE": [0.2, 0.2, 0.2]}}, "from_the_gas": {"about": "Of an ideal gas that is trapped at every collision, and then either leaves or takes this step, on 15 sites a nm².", "collisions_per_site_and_s_at_10_Pa": [6600.0, 6000.0, 5500.0], "log10_chance_per_collision": {"rev-vdW-DF2": [-7.8, -7.3, -6.9], "r²SCAN+rVV10": [-7.2, -6.8, -6.5], "optB88-vdW": [-7.8, -7.3, -6.9], "RPBE": [-20.4, -17.7, -15.7], "range": [13.2, 10.9, 9.2], "range_without_RPBE": [0.6, 0.5, 0.4]}}}, "in_rev-vdW-DF2": {"apart": {"SiCl3OH*": "Cl to 1 Ru (×2)", "Cl*": "Cl to 2 Ru", "SiCl2OH*": "Si to 1 Ru; Cl to 1 Ru"}, "along_the_path": {"before": {"eV_against_the_top_on_the_structures_mesh": -0.64, "parting_Si3–Cl5_Å": 2.07, "bonded": "Cl to 1 Ru"}, "top": {"eV_against_the_top_on_the_structures_mesh": 0.0, "parting_Si3–Cl5_Å": 2.15, "bonded": "O to 1 Ru; Si to 1 Ru; Cl to 1 Ru"}, "after": {"eV_against_the_top_on_the_structures_mesh": -1.48, "parting_Si3–Cl5_Å": 5.32, "bonded": "O to 1 Ru; Si to 1 Ru; Cl to 2 Ru and 1 Si"}}, "at_the_top": {"bonds_to_the_slab_Å": {"O1–Ru(s)": [2.24], "Si3–Ru(s)": [2.92], "Cl5–Ru(s)": [2.55]}, "own_bonds_Å": {"O1–H2": 0.98, "O1–Si3": 1.7, "Si3–Cl4": 2.05, "Si3–Cl5": 2.15, "Si3–Cl6": 2.09}, "bader_charge_e": -0.18, "bader_charges_e": {"O1": -1.36, "H2": 0.59, "Si3": 2.69, "Cl4": -0.73, "Cl5": -0.65, "Cl6": -0.72}, "work_function_eV": {"clean": 5.14, "with_it": 4.94}, "d_band_centre_of_the_bonded_atoms_when_clean_eV": -1.33, "largest_move_of_a_slab_atom_Å": 0.25, "wavenumbers_cm-1": "93i 27 45 64 75 145 146 182 210 240 302 366 421 451 538 740 944 3592", "structure_Å": "O1 0.00 0.00 2.14; H2 -0.85 -0.04 2.62; Si3 1.08 1.15 2.75; Cl4 2.71 0.08 3.38; Cl5 1.87 3.14 2.47; Cl6 -0.08 1.65 4.42; Ru(s) -0.14 -0.10 -0.09; Ru(s) 1.60 2.25 0.09"}}, "notes": ["SiCl3OH* is taken as it lands from the gas, with no full bond from its Si to the slab. A form with one may be much lower, and may be the one in which it lands on another face.", "In RPBE the reactant lies above the free molecule at this structure, so that method's rates here mean little."], "run_times": ["a search for a fragment's poses with the learned potential PET-MAD (70 atoms): 484 s on 16 vCPUs (AMD EPYC).", "a search for a step's saddles with the learned potential PET-MAD (70 atoms): 796 s on 16 vCPUs (Intel Xeon).", "rev-vdW-DF2 search for a saddle and its ends in our DFT code, with the learned potential PET-MAD choosing the steps (70 atoms): 1,205 s on 16 vCPUs (AMD EPYC).", "rev-vdW-DF2 relaxation of a slab in our DFT code (64 atoms): 22 s on 16 vCPUs (AMD EPYC).", "rev-vdW-DF2 single point on a slab in our DFT code, with a search for lower electronic states, 3 runs (64 to 70 atoms): 13 to 233 s each on 16 vCPUs (AMD EPYC).", "r²SCAN+rVV10 single point on a slab in our DFT code, with a search for lower electronic states, 2 runs (64 to 70 atoms): 79 to 143 s each on 16 vCPUs (AMD EPYC).", "optB88-vdW single point on a slab in our DFT code, with a search for lower electronic states, 2 runs (64 to 70 atoms): 22 to 45 s each on 16 vCPUs (AMD EPYC).", "RPBE single point on a slab in our DFT code, with a search for lower electronic states, 2 runs (64 to 70 atoms): 19 to 37 s each on 16 vCPUs (AMD EPYC).", "searches for saddles and their ends with a learned potential, and not DFT (70 atoms): 23 s on one shared H100.", "rev-vdW-DF2 force constants of an adsorbate by finite differences in our DFT code (70 atoms): 430 s on 16 vCPUs (AMD EPYC)."]}